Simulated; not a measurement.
{"formula": "C4H10K2O12P4Zn2", "space_group": "P-1", "property": "Bader charges", "method": {"name": "r²SCAN+rVV10, with Bader's analysis of the density", "program": "our DFT code", "known_error": "In our tests on over 100 crystals, our DFT code's and VASP's mean charges of an element differed by 0.01 e in the median, and by about 0.3 e at most, in perchlorates, where our DFT code's match a calculation with all the electrons."}, "notes": ["Sites are numbered by element in the order of the structure's list, and are given only where an element's atoms differ by 0.05 e or more.", "A Bader charge is not an oxidation state: in a salt it's usually smaller, and in an alloy it also counts how the atoms share the space.", "Our own script averages the atoms' charges, and gives any maximum of the density on a bond between two like atoms of a non-metal or metalloid to those atoms.", "The remaining notes are on the crystal's structure and ground state.", "The gap in r²SCAN+rVV10 is typically 20 to 30% too narrow, by our tests."], "values": {"mean_charges_e": {"K": 0.89, "Zn": 1.4, "H": 0.18, "C": -0.69, "P": 3.66, "O": -1.52}, "charges_of_unlike_sites_e": {"H1": 0.04, "H2": 0.05, "H3": 0.04, "H4": 0.07, "H5": 0.67, "H6": 0.67, "H7": 0.06, "H8": 0.07, "H9": 0.08, "H10": 0.04}, "mean_basin_volumes_Å3": {"K": 20.2, "Zn": 10.7, "H": 4.8, "C": 10.4, "P": 3.4, "O": 16.9}}, "structure": {"cell": {"a": 8.146, "b": 9.09, "c": 10.141, "alpha": 88.69, "beta": 81.85, "gamma": 88.61}, "sites": [["K", "2i", 0.2406, 0.4303, 0.4112], ["K", "2i", 0.2438, 0.0605, 0.9143], ["Zn", "2i", 0.2376, 0.7915, 0.1642], ["Zn", "2i", 0.257, 0.7, 0.665], ["H", "2i", 0.0736, 0.3674, 0.0715], ["H", "2i", 0.0924, 0.1205, 0.5628], ["H", "2i", 0.123, 0.881, 0.4379], ["H", "2i", 0.1375, 0.6049, 0.9394], ["H", "2i", 0.2696, 0.2874, 0.6972], ["H", "2i", 0.2933, 0.1712, 0.1978], ["H", "2i", 0.3276, 0.4764, 0.0807], ["H", "2i", 0.352, 0.0411, 0.4255], ["H", "2i", 0.4006, 0.393, 0.9271], ["H", "2i", 0.4389, 0.9558, 0.6455], ["C", "2i", 0.0127, 0.9521, 0.438], ["C", "2i", 0.0219, 0.5474, 0.9368], ["C", "2i", 0.4393, 0.4372, 0.0171], ["C", "2i", 0.4738, 0.9902, 0.4315], ["P", "2i", 0.0304, 0.0614, 0.2858], ["P", "2i", 0.0432, 0.4408, 0.7875], ["P", "2i", 0.4717, 0.8009, 0.3836], ["P", "2i", 0.4747, 0.7129, 0.8943], ["O", "2i", 0.0868, 0.9596, 0.1673], ["O", "2i", 0.1046, 0.5394, 0.666], ["O", "2i", 0.1295, 0.6133, 0.2297], ["O", "2i", 0.1447, 0.8792, 0.7275], ["O", "2i", 0.155, 0.1824, 0.2939], ["O", "2i", 0.166, 0.3143, 0.8051], ["O", "2i", 0.3167, 0.7735, 0.9742], ["O", "2i", 0.3422, 0.7151, 0.4755], ["O", "2i", 0.3526, 0.2635, 0.6039], ["O", "2i", 0.3961, 0.1612, 0.12], ["O", "2i", 0.4435, 0.8012, 0.238], ["O", "2i", 0.4484, 0.6589, 0.7573]], "relaxed_in": "r²SCAN+rVV10", "starting_structure": "a measured one from the Crystallography Open Database"}, "ground_state": {"method": "r²SCAN+rVV10", "program": "our DFT code", "energy_above_hull_meV_per_atom": 26, "magnetic_order": "none"}, "run_times": {"this_property": ["Our DFT code, r²SCAN+rVV10 single point with Bader charges (68 atoms, 48 k-points): 64 s on 16 vCPUs (AMD EPYC)."]}}